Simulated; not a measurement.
{"formula": "KTlO", "space_group": "C2/m", "property": "surface energy and band edges", "of": {"face": "(0 0 1)", "termination": "K, with O at 0.79 Å beneath it as cut"}, "method": {"name": "r²SCAN on a slab, with HSE06 for the band edges that are marked so", "program": "dft", "known_error": "In our tests on ten faces, ionisation energies were on average 0.4 eV off in HSE06 and 0.8 in r²SCAN, and up to 1.1 and 1.7 too low (MgO), and seven faces' affinities 0.3 and 0.4 eV off on average, and up to 0.9 and 1.2; the surface energy is untested."}, "notes": ["Layers, chains or molecules can stay where the learned potential left them, with forces under the limit, so the outer atoms' moves are unsure.", "The cut breaks 8.5 K–O (2.72 Å) bonds per nm², for the two new faces together.", "The slab is bare and stoichiometric. A learned potential (PET-OMat) chose its cut and starting positions, from which r²SCAN relaxed it, with its middle held. A reconstruction may have been missed.", "The remaining notes are on the crystal's structure and ground state.", "The gap in r²SCAN is typically 20 to 30% too narrow, by our tests."], "values": {"surface_energy_J_per_m2": 0.29, "ionisation_energy_eV": 2.63, "electron_affinity_eV": 1.13, "ionisation_energy_hse06_eV": 2.87, "electron_affinity_hse06_eV": 1.02, "gap_at_face_eV": 1.5, "tensile_surface_stress_averaged_over_directions_N_per_m": 0.3, "outer_atoms_move_out_from_slab_middle_A": {"K": -0.2}}, "structure": {"cell": {"a": 12.985, "b": 3.622, "c": 6.254, "beta": 106.86}, "sites": [["K", "4i", 0.1299, 0, 0.3473], ["Tl", "4i", 0.3621, 0, 0.1519], ["O", "4i", 0.2503, 0, 0.7837]], "relaxed_in": "r²SCAN", "starting_structure": "a measured one from the Crystallography Open Database", "slab": {"atoms": 24, "thickness_A": 23.9, "surface_cell": {"a": 3.62, "b": 6.74, "gamma": 74.4}}}, "ground_state": {"method": "r²SCAN", "program": "dft", "energy_above_hull_meV_per_atom": 0, "magnetic_order": "none"}, "notes_on_the_results": {"notes": ["The values leave out spin–orbit coupling, which takes the crystal's gap from 1.50 to 1.48 eV, and can move both band edges.", "Another cut of this face gives 0.36 J/m²."]}, "run_times": {"this_property": ["The learned potential PET-OMat, first guess at the structure, which DFT may not use (6 atoms): 10 s on 4 vCPUs (Intel Xeon).", "The learned potential PET-OMat, screening and relaxations of candidate slabs, 3 runs (at most 128 atoms): from 46 s (1 face) to 2.5 min (15 faces) on 16 vCPUs (Intel Xeon), summing to 4.2 min.", "r²SCAN relaxation in a fixed cell, 8 runs (cell with vacuum): from 6 s (18 atoms, 15 k-points, 6 steps) to 37 s (42 atoms, 9 k-points, 4 steps) on 16 vCPUs, summing to 2.3 min.", "r²SCAN single point, 13 runs: from 6 s (6 atoms, 81 k-points) to 41 s (24 atoms, 18 k-points, cell with vacuum) on 4 vCPUs (Intel Xeon), summing to 5.2 min.", "r²SCAN single point, 2 runs (9 k-points, cell with vacuum): 11 s (30 atoms) and 26 s (42 atoms) on 16 vCPUs (Intel Xeon).", "r²SCAN single point with band energies, 4 runs (cell with vacuum): from 16 s (24 atoms, 24 k-points, bands at 26 k-points) to 37 s (42 atoms, 9 k-points, bands at 20 k-points) on 16 vCPUs (Intel Xeon), summing to 1.8 min.", "r²SCAN single point with band energies, 2 runs (6 atoms, bands at 1 k-point): 8 s (72 k-points) and 10 s (135 k-points) on 4 vCPUs (Intel Xeon).", "HSE06 single point with band energies (6 atoms, 135 k-points, bands at 4 k-points): 8 s on 16 vCPUs (AMD EPYC).", "HSE06 single point, 4 runs (cell with vacuum): from 12 s (18 atoms, 8 k-points) to 32 s (30 atoms, 4 k-points) on 16 vCPUs, summing to 1.8 min.", "Together these used 3.3 vCPU-hours.", "These runs were for 4 cuts of its faces together."]}}